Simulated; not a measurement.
{"material": "Ti(0001) on ZnF₂(110) (rutile structure)", "family": "metal films on ceramics with which they would react", "design": {"metal": "Ti(0001)", "substrate": "ZnF2(110)"}, "interface": "Ti(0001) on ZnF₂(110) (rutile structure)", "metal_structure": "hcp", "model": "A clean film on a clean face, at 0 K. It is strained to a common cell with at least six of its atoms to a layer, and never to a smaller one or a multiple of that, even where the two lattices match, so it usually meets the face at many different sites. The work of adhesion is the work to part them, or twice the metal's surface energy if that is less. The contact angle follows from it by the Young–Dupré equation.", "method": "r²SCAN+rVV10 with PAW at 450 eV, in the DFT code. The learned potential PET-MAD searched for the face's reconstruction and the film's placing, and DFT relaxed the lowest that it found, with the ceramic's lower half held and the film's outer layers rigid. There is no dipole correction. Each material's crystal and surface energy, and an insulator's band edges, were calculated once beforehand, and aren't among this design's timed runs.", "check_against_measurements": {"summary": "This method failed its check. On 45 pairs that would react, changes in the work of adhesion were 1.3 J/m² from those of liquid drops, mostly read at second hand, where 0.45 was allowed and predicting none gives 0.94. Under half of the large changes had the right sign. The drops' works were divided by 0.78, for temperature. A real drop lies on the products of its reaction, while this film lies on the unreacted crystal. The angle was not scored, and the height and any barrier are unchecked.", "properties": {}}, "known_limit": "The work to part is the strained film's, while the metal's surface energy is the unstrained one. The contact angle, the cap on the work of adhesion and any interface energy therefore mix the two, and may be biased where the strain changes the film's area by over 5%, as it does in this cell. The size of that bias wasn't calculated.", "warnings": ["A barrier below about 1 eV may be no barrier at all, since r²SCAN's Fermi level stops near its own conduction edge, which lies up to 0.8 eV below HSE06's."], "work_of_adhesion_J_per_m2": 2.21, "work_to_part_J_per_m2": 2.21, "work_to_part_before_sides_relax_J_per_m2": 5.07, "work_to_part_by_PET_MAD_J_per_m2": 1.87, "given_back_as_sides_relax_J_per_m2": {"film": 0.15, "ceramic": 2.7}, "contact_angle_degrees": 95, "metal_surface_energy_J_per_m2": 2.4, "ceramic_surface_energy_mean_of_both_faces_J_per_m2": 0.74, "first_layer_above_highest_ceramic_atom_angstrom": 1.19, "first_layer_to_nearest_ceramic_atom": {"Ti–F": {"least_angstrom": 2.03, "mean_angstrom": 2.44, "film_atoms": 12, "film_atoms_near_the_least": 9, "near_means_within_angstrom": 0.35}, "Ti–Zn": {"least_angstrom": 2.64, "mean_angstrom": 2.91, "film_atoms": 12, "film_atoms_near_the_least": 9, "near_means_within_angstrom": 0.35}}, "in_the_top_angstrom_of_a_cell_of_the_bare_face": "1 F", "area_angstrom2": 82.6, "film_principal_strains": [-0.0184, -0.0555], "angle_as_laid_between_film_shortest_in_plane_bond_and_face_shortest_repeat_degrees": 23.0, "k_mesh": [4, 2, 1], "electron_barrier_with_HSE06_edges_eV": 0.96, "ceramic_HSE06_gap_on_its_mesh_eV": 6.19, "barrier_range_over_the_middle_atoms_eV": 2.49, "barrier_definition": "The bulk's HSE06 conduction edge, lined up on the electrostatic potential at the slab's middle atoms, less the slab's r²SCAN+rVV10 Fermi level. The range is the span of those atoms' line-ups. That span is between single sites of a thin, relaxed slab, and isn't the mean's error. In 173 test designs the innermost atoms alone moved the mean by at most about 0.25 eV.", "bulk_HSE06_and_r2SCAN_edges_seconds_on_16_CPUs": 20, "crystals": ["ZnF₂ is indexed in P42/mnm, with a = 4.683 Å, c = 3.118 Å, as DFT relaxed it. It started from the Crystallography Open Database's entry 2103615, which PET-MAD relaxed first."], "structure_relaxed_by_PET_MAD": {"cell_angstrom": [[-6.623, 3.118, 0.0], [-6.623, -9.355, 0.0], [0.0, 0.0, 28.887]], "elements": ["F", "F", "F", "F", "F", "F", "F", "F", "F", "F", "F", "F", "Zn", "Zn", "Zn", "Zn", "Zn", "Zn", "Zn", "Zn", "F", "F", "F", "F", "F", "F", "F", "F", "F", "F", "F", "F", "F", "F", "F", "F", "Zn", "Zn", "Zn", "Zn", "Zn", "Zn", "Zn", "Zn", "F", "F", "F", "F", "F", "F", "F", "F", "F", "F", "F", "F", "F", "F", "F", "F", "Zn", "Zn", "Zn", "Zn", "Zn", "Zn", "Zn", "Zn", "F", "F", "F", "F", "Ti", "Ti", "Ti", "Ti", "Ti", "Ti", "Ti", "Ti", "Ti", "Ti", "Ti", "Ti", "Ti", "Ti", "Ti", "Ti", "Ti", "Ti", "Ti", "Ti", "Ti", "Ti", "Ti", "Ti", "Ti", "Ti", "Ti", "Ti", "Ti", "Ti", "Ti", "Ti", "Ti", "Ti", "Ti", "Ti", "Ti", "Ti", "Ti", "Ti", "Ti", "Ti", "Ti", "Ti", "Ti", "Ti", "Ti", "Ti"], "positions_angstrom": [[-9.934, -6.24, 5.5], [-9.934, -3.122, 5.5], [-3.312, -0.003, 5.5], [-3.312, -3.122, 5.5], [-12.018, -4.679, 6.632], [-5.395, -4.679, 6.632], [-5.395, 1.558, 6.632], [-5.395, -1.56, 6.632], [-7.851, -4.679, 6.632], [-7.851, -1.56, 6.632], [-7.851, -7.797, 6.632], [-1.228, -1.56, 6.632], [-6.623, -6.238, 6.827], [-6.623, -3.12, 6.827], [-6.623, 3.117, 6.827], [-6.623, -0.001, 6.827], [-9.934, -4.68, 6.641], [-9.934, -1.562, 6.641], [-3.312, 1.556, 6.641], [-3.312, -1.562, 6.641], [-9.934, -6.238, 8.071], [-9.934, -3.12, 8.071], [-3.311, -0.001, 8.071], [-3.311, -3.12, 8.071], [-6.623, -6.237, 8.789], [-6.623, -3.119, 8.789], [-0.0, -0.0, 8.789], [-6.623, -0.0, 8.789], [-8.628, -4.678, 10.085], [-8.628, -1.559, 10.085], [-8.628, -7.796, 10.085], [-2.005, -1.559, 10.085], [-11.24, -4.678, 10.085], [-4.617, -4.678, 10.085], [-4.617, 1.559, 10.085], [-4.617, -1.559, 10.085], [-9.934, -6.237, 10.085], [-9.934, -3.118, 10.085], [-3.311, 0.0, 10.085], [-3.311, -3.118, 10.085], [-6.623, -4.678, 10.085], [-6.623, -1.559, 10.085], [-6.623, -7.796, 10.085], [-6.623, 1.559, 10.085], [-6.613, -6.246, 11.887], [-6.508, -3.187, 11.505], [-6.729, 3.167, 11.484], [-6.645, 0.002, 11.283], [-9.753, -6.004, 12.219], [-10.111, -3.341, 12.21], [-3.07, 0.021, 12.033], [-3.47, -3.17, 12.047], [-11.965, -5.294, 13.664], [-4.769, -4.456, 13.792], [-5.38, 1.376, 13.083], [-5.167, -1.28, 13.147], [-7.934, -4.06, 13.619], [-7.772, -1.37, 13.147], [-8.312, -8.085, 13.746], [-1.436, -1.873, 13.269], [-6.595, -6.225, 13.911], [-6.328, -2.838, 13.488], [-0.241, -0.334, 13.454], [-6.543, -0.019, 14.21], [-9.944, -4.681, 13.833], [-2.986, -4.796, 12.932], [-3.512, 1.647, 12.923], [-3.298, -1.57, 13.127], [-10.353, -7.03, 14.948], [-9.286, -2.392, 15.026], [-3.404, -0.185, 14.839], [-3.2, -2.979, 14.979], [-9.92, 1.582, 16.415], [-7.074, 1.533, 16.416], [-11.162, 4.126, 16.302], [-11.663, -0.904, 15.781], [-8.72, -0.995, 16.412], [-12.774, 1.55, 16.466], [-13.277, -3.144, 16.575], [-10.492, -3.385, 16.394], [-14.369, -0.744, 15.65], [-14.844, -5.329, 15.773], [-12.152, -5.509, 15.692], [-16.006, -2.797, 16.418], [-11.326, 0.93, 18.686], [-8.592, 0.69, 18.684], [-12.474, 3.472, 18.662], [-13.02, -1.271, 18.453], [-10.353, -1.623, 18.515], [-14.196, 1.161, 18.719], [-14.784, -3.746, 18.771], [-11.836, -4.038, 18.732], [-15.71, -1.123, 18.588], [-9.666, 3.331, 18.514], [-13.569, -6.158, 18.462], [-17.582, -3.5, 18.532], [-9.942, 1.742, 21.074], [-7.182, 1.482, 21.074], [-11.046, 4.341, 21.074], [-11.598, -0.597, 21.074], [-8.838, -0.856, 21.074], [-12.701, 2.002, 21.074], [-13.253, -2.935, 21.074], [-10.494, -3.195, 21.074], [-14.357, -0.337, 21.074], [-14.909, -5.274, 21.074], [-12.149, -5.534, 21.074], [-16.013, -2.676, 21.074], [-11.414, 1.049, 23.387], [-8.654, 0.789, 23.387], [-12.517, 3.648, 23.387], [-13.069, -1.29, 23.387], [-10.31, -1.549, 23.387], [-14.173, 1.309, 23.387], [-14.725, -3.628, 23.387], [-11.965, -3.888, 23.387], [-15.829, -1.03, 23.387], [-9.758, 3.388, 23.387], [-13.621, -6.227, 23.387], [-17.484, -3.368, 23.387]]}, "structure_relaxed_by_DFT": {"cell_angstrom": [[-6.623, 3.118, 0.0], [-6.623, -9.355, 0.0], [0.0, 0.0, 28.887]], "elements": ["F", "F", "F", "F", "F", "F", "F", "F", "F", "F", "F", "F", "Zn", "Zn", "Zn", "Zn", "Zn", "Zn", "Zn", "Zn", "F", "F", "F", "F", "F", "F", "F", "F", "F", "F", "F", "F", "F", "F", "F", "F", "Zn", "Zn", "Zn", "Zn", "Zn", "Zn", "Zn", "Zn", "F", "F", "F", "F", "F", "F", "F", "F", "F", "F", "F", "F", "F", "F", "F", "F", "Zn", "Zn", "Zn", "Zn", "Zn", "Zn", "Zn", "Zn", "F", "F", "F", "F", "Ti", "Ti", "Ti", "Ti", "Ti", "Ti", "Ti", "Ti", "Ti", "Ti", "Ti", "Ti", "Ti", "Ti", "Ti", "Ti", "Ti", "Ti", "Ti", "Ti", "Ti", "Ti", "Ti", "Ti", "Ti", "Ti", "Ti", "Ti", "Ti", "Ti", "Ti", "Ti", "Ti", "Ti", "Ti", "Ti", "Ti", "Ti", "Ti", "Ti", "Ti", "Ti", "Ti", "Ti", "Ti", "Ti", "Ti", "Ti"], "positions_angstrom": [[-9.934, -6.24, 5.5], [-9.934, -3.122, 5.5], [-3.312, -0.003, 5.5], [-3.312, -3.122, 5.5], [-12.018, -4.679, 6.632], [-5.395, -4.679, 6.632], [-5.395, 1.558, 6.632], [-5.395, -1.56, 6.632], [-7.851, -4.679, 6.632], [-7.851, -1.56, 6.632], [-7.851, -7.797, 6.632], [-1.228, -1.56, 6.632], [-6.623, -6.238, 6.827], [-6.623, -3.12, 6.827], [-6.623, 3.117, 6.827], [-6.623, -0.001, 6.827], [-9.934, -4.68, 6.641], [-9.934, -1.562, 6.641], [-3.312, 1.556, 6.641], [-3.312, -1.562, 6.641], [-9.934, -6.238, 8.071], [-9.934, -3.12, 8.071], [-3.311, -0.001, 8.071], [-3.311, -3.12, 8.071], [-6.623, -6.237, 8.789], [-6.623, -3.119, 8.789], [-0.0, -0.0, 8.789], [-6.623, -0.0, 8.789], [-8.628, -4.678, 10.085], [-8.628, -1.559, 10.085], [-8.628, -7.796, 10.085], [-2.005, -1.559, 10.085], [-11.24, -4.678, 10.085], [-4.617, -4.678, 10.085], [-4.617, 1.559, 10.085], [-4.617, -1.559, 10.085], [-9.934, -6.237, 10.085], [-9.934, -3.118, 10.085], [-3.311, 0.0, 10.085], [-3.311, -3.118, 10.085], [-6.623, -4.678, 10.085], [-6.623, -1.559, 10.085], [-6.623, -7.796, 10.085], [-6.623, 1.559, 10.085], [-6.595, -6.241, 11.636], [-6.522, -3.164, 11.432], [-6.707, 3.148, 11.434], [-6.615, 0.008, 11.249], [-9.733, -5.988, 12.158], [-10.116, -3.359, 12.175], [-3.07, 0.008, 11.991], [-3.591, -3.189, 12.013], [-11.943, -5.252, 13.592], [-4.928, -4.501, 13.82], [-5.305, 1.432, 12.984], [-5.203, -1.256, 12.968], [-7.851, -4.224, 13.564], [-7.905, -1.424, 12.932], [-8.198, -8.004, 13.55], [-1.448, -1.885, 12.997], [-6.558, -6.225, 13.872], [-6.41, -2.723, 13.547], [-0.219, -0.393, 13.541], [-6.62, 0.012, 13.948], [-9.939, -4.688, 13.799], [-3.16, -4.788, 12.975], [-3.439, 1.653, 12.876], [-3.333, -1.586, 13.084], [-10.069, -7.157, 14.912], [-9.277, -2.349, 14.885], [-3.39, -0.196, 14.671], [-3.321, -2.905, 14.843], [-9.843, 1.678, 16.294], [-7.092, 1.48, 16.249], [-11.171, 4.148, 16.216], [-11.731, -0.708, 15.884], [-8.817, -0.952, 16.286], [-12.835, 1.798, 16.288], [-13.318, -3.118, 16.508], [-10.506, -3.345, 16.278], [-14.413, -0.734, 15.625], [-14.874, -5.27, 15.608], [-12.218, -5.417, 15.651], [-16.075, -2.728, 16.364], [-11.338, 0.866, 18.427], [-8.598, 0.628, 18.536], [-12.507, 3.42, 18.511], [-13.05, -1.326, 18.388], [-10.416, -1.684, 18.401], [-14.228, 1.024, 18.419], [-14.843, -3.838, 18.543], [-11.859, -4.123, 18.529], [-15.731, -1.154, 18.486], [-9.693, 3.297, 18.412], [-13.641, -6.203, 18.298], [-17.67, -3.556, 18.41], [-9.968, 1.727, 20.922], [-7.208, 1.468, 20.922], [-11.071, 4.326, 20.922], [-11.623, -0.611, 20.922], [-8.864, -0.871, 20.922], [-12.727, 1.987, 20.922], [-13.279, -2.95, 20.922], [-10.519, -3.21, 20.922], [-14.383, -0.352, 20.922], [-14.934, -5.289, 20.922], [-12.175, -5.549, 20.922], [-16.038, -2.69, 20.922], [-11.439, 1.034, 23.236], [-8.68, 0.775, 23.236], [-12.543, 3.633, 23.236], [-13.095, -1.304, 23.236], [-10.336, -1.564, 23.236], [-14.199, 1.294, 23.236], [-14.751, -3.643, 23.236], [-11.991, -3.903, 23.236], [-15.854, -1.044, 23.236], [-9.784, 3.373, 23.236], [-13.647, -6.242, 23.236], [-17.51, -3.383, 23.236]]}, "notes_on_the_results": {"warnings": ["The ceramic's top, from which the height is taken, is at its highest F, and 0.24 Å above the bare face's. Of the atoms in its outer 1 Å, 4 of 5 F have risen by 0.17 to 0.28 Å and 3 of 3 Zn have risen by 0.27 to 0.61 Å. The rest have kept their heights within 0.1 Å.", "The ceramic itself would cleave for less than the work of adhesion, at 1.48 J/m².", "By PET-MAD's energies of known phases, these two would react, by 0.49 eV an atom. This is their contact before any new phase has grown."]}, "run_times": ["search of a film's placings with PET-MAD (120 atoms): 244 s on 16 vCPUs (AMD EPYC).", "r²SCAN+rVV10 relaxation of a slab, 6 runs (48 to 120 atoms): 86 to 1,338 s each on 16 vCPUs (Intel Xeon).", "r²SCAN+rVV10 levels of a slab (120 atoms): 85 s on 16 vCPUs (AMD EPYC)."]}